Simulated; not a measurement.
{"formula": "ReIr3", "space_group": "P6_3/mmc", "property": "optical response and colour of a metal", "method": {"name": "r²SCAN", "program": "dft", "known_error": "In our tests on 21 metals, its reflectance near 633 nm missed the measured one by 4 percentage points in the median, but by 19 to 28 in copper, TiN and AuAl₂, and in an earlier test by 38 in VN."}, "notes": ["The spectrum is that of independent particles, without local fields or spin–orbit coupling. The free electrons' damping isn't calculated, but taken as 0.1 eV. The transitions between bands are smeared by 0.1 eV, and their lifetimes, which would smooth peaks and dips, are left out.", "A reflectance is a flat surface's at normal incidence, and the colour is that of its mirror reflection in daylight. They and ε are means over polarisations. The film is free-standing and has that mean ε, and the sunlight is AM1.5G. The sphere is far smaller than the wavelength, and a value for a range is a mean over photon energy. The dip is the lowest clear local minimum from 390 to 750 nm, and its place is only rough.", "The lowest plasmon is taken as the first energy at which ε₁ rises through zero with an ε₂ under 2, or under 5 if that zero is sharp."], "values": {"unscreened_plasma_energy_of_free_electrons_eV": 5.83, "polarisation_of_plasmon_and_onset": "none, as they are those of the mean ε", "lowest_plasmon_eV": null, "interband_onset_eV": null, "reflectance_percent": {"450 nm": 62, "550 nm": 58, "633 nm": 56, "650 nm": 56}, "permittivity_at_633_nm": {"ε1": 5.4, "ε2": 30}, "dip_in_reflectance": {"wavelength_nm": 690, "reflectance_percent": 56}, "interband_ε2": {"0.5 eV": 129, "0.75 eV": 78, "1 eV": 49, "1.25 eV": 34, "1.5 eV": 30, "2 eV": 29, "3 eV": 36, "5 eV": 12}, "colour_CIELAB": {"L*": 81, "a*": 0, "b*": -4, "C*": 4}, "sunlight_absorbed_by_an_opaque_piece_percent": 34, "daylight_through_a_10_nm_film_percent": 13, "width_of_hyperbolic_range_eV": 0.0, "absorption_of_a_small_sphere_in_water_um2_per_um3": {"400 to 700 nm": 6.9, "700 to 1350 nm": 4.0}, "mean_interband_ε2_from_800_to_2500_nm": 56}, "structure": {"cell": {"a": 5.49, "c": 4.367}, "sites": [["Re", "2c", "1/3", "2/3", 0.25], ["Ir", "6h", 0.8327, 0.6654, 0.25]], "relaxed_in": "r²SCAN", "starting_structure": "a calculated one from the Materials Project"}, "ground_state": {"method": "r²SCAN", "program": "dft", "energy_above_hull_meV_per_atom": 53, "magnetic_order": "none"}, "notes_on_the_results": {"notes": ["The mean ε₁ first rises through zero at 1.68 eV, but with an ε₂ of 28 that is too damped to count as a plasmon. The mean ε has no plasmon up to 24 eV.", "Up to 8 eV, the mean ε₂ of the transitions between bands has a local peak of 39 at 2.8 eV. It is already over 1 at 0.3 eV, the lowest energy that is looked at, so no onset is given.", "At 633 nm, by axis, ε is 9.3 + 23i across c and −2.4 + 45i along c. Depending on the polarisation, it reflects 51% across c and 67% along c, a contrast of 15 points by the unrounded values.", "The absorption of a small sphere of it in water has no strong, clear peak between 0.5 and 5 eV, but rises to 32 μm² per μm³ by 5 eV. The sphere's plasmon needs ε₁ near −3.5 and a small ε₂.", "From 1.91 eV to 3.11 eV, ε₁ is negative for one polarisation and positive for another, and that is the widest of several such stretches. But to count as hyperbolic it has to be larger in size than ε₂ in both, and no such range is 0.05 eV wide. Within that stretch it comes nearest at 2.84 eV, where ε is 7.9 + 40i across c and −7.5 + 39i along c."]}, "run_times": {"this_property": ["r²SCAN single point with independent-particle optics (8 atoms, 640 k-points, 144 bands, k·p interpolation between the k-points): 1.8 min on 4 vCPUs (Intel Xeon)."]}}